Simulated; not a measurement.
{"series": "A film of a wurtzite-type crystal (0001), 8 cation planes thick, at the polar bulk's lattice, between Hf(0001) electrodes", "what_changes": "the film", "about": "These values are gathered from the members' own records, and the series may have further members that aren't given here. A pair of members is compared in the methods that have both. The methods disagree on it if two put it in opposite orders, each by more than any stated margin, and it's otherwise too close to tell if one is within that margin. Signs are counted likewise. A percentage is null where the mean size is within the margin. Agreement between methods doesn't show that they're right.", "quantities": [{"quantity": "the electron barrier with the polarisation pointing away from the electrode, where HSE06 was also run in the whole stack, in eV", "methods_and_checks": ["Each is a shorted, periodic stack at 0 K, relaxed in r²SCAN+rVV10 in VASP from one domain, with interfaces that the learned potential PET-MAD proposed. The other methods are single points on that structure. The electrodes are strained onto the film, by amounts and in cells that can differ between members. An alloy is one ordered arrangement. A stack with an electrode of pure Fe, Co or Ni has collinear spin, and any other has no spin, even if it's magnetic. A barrier is the distance from the Fermi level to the film's band edge, extrapolated to its outermost cations along the straight line of the electrostatic potential at its middle's atoms, whose slope is the field. In a polar (001) fluorite that line is fitted with a tail from each face, which falls to 31% a plane, so its field is the one that the middle would have without the faces' distortions. The values with HSE06's edges are r²SCAN+rVV10's, moved by HSE06's shift of the edge in the film's bulk, so for one bulk their changes are r²SCAN+rVV10's own. These ideal interfaces miss our marks against measured ones, which are rough, oxidised and full of defects. Our 52 barriers with HSE06's edges are a mean of 0.6 eV (28%) off, counting three that we couldn't calculate as wholly wrong, and their changes between electrodes 0.47 eV (94%), with 71% of signs right. In GaN the Fermi level always came out too near the valence band, by up to 1.2 eV. In our own tests, HSE06 in the whole stack differed from its edges alone by a mean of 0.15 eV, and by up to 0.7 (25%). An electrode twice as thick moved two stacks' barriers by up to 0.07 eV (3%), and Quantum ESPRESSO matched VASP's PBEsol barriers to a mean of 0.01 eV (under 1%). Faces of nearly the same energy can have very different barriers, and the search can miss a lower one. Between HfO₂, Hf₀.₅Zr₀.₅O₂ and ZrO₂ on one electrode, beyond the usual shift between those films, 30% of the barriers differed by over 0.25 eV (14% of their mean), and the worst by 2.5 eV, which can reverse the change on switching. So such a difference may come from the face that was found, and not from the film or electrode."], "members": [{"member": "AlN", "note": "Its cell has 8 Å², with an electrode strained by up to 3%. ", "HSE06's edges on r²SCAN+rVV10's line-up": 2.48, "HSE06 in the whole stack": 2.69}, {"member": "Al₀.₆₇Sc₀.₃₃N", "note": "Its cell has 28 Å², with an electrode strained by up to 3%. The film is reconstructed at the face that the polarisation points towards, which can move a barrier by several tenths of an eV. It has doubts on spin and carriers that may spill into the film in r²SCAN+rVV10. ", "HSE06's edges on r²SCAN+rVV10's line-up": 0.45, "HSE06 in the whole stack": 0.28}], "agreement": {"margin": 0.05, "HSE06 in the whole stack against HSE06's edges on r²SCAN+rVV10's line-up": {"on_each_member's_sign": {"agree": 2, "disagree": 0}, "on_each_pair's_order": {"agree": 1, "disagree": 0}, "mean_difference": 0.02, "mean_absolute_difference_as_percent_of_the_mean_size": 13.0, "mean_absolute_difference_in_changes_between_members_as_percent_of_their_mean_size": 18.7}}}, {"quantity": "the electron barrier with the polarisation pointing towards the electrode, where HSE06 was also run in the whole stack, in eV", "methods_and_checks": ["Each is a shorted, periodic stack at 0 K, relaxed in r²SCAN+rVV10 in VASP from one domain, with interfaces that the learned potential PET-MAD proposed. The other methods are single points on that structure. The electrodes are strained onto the film, by amounts and in cells that can differ between members. An alloy is one ordered arrangement. A stack with an electrode of pure Fe, Co or Ni has collinear spin, and any other has no spin, even if it's magnetic. A barrier is the distance from the Fermi level to the film's band edge, extrapolated to its outermost cations along the straight line of the electrostatic potential at its middle's atoms, whose slope is the field. In a polar (001) fluorite that line is fitted with a tail from each face, which falls to 31% a plane, so its field is the one that the middle would have without the faces' distortions. The values with HSE06's edges are r²SCAN+rVV10's, moved by HSE06's shift of the edge in the film's bulk, so for one bulk their changes are r²SCAN+rVV10's own. These ideal interfaces miss our marks against measured ones, which are rough, oxidised and full of defects. Our 52 barriers with HSE06's edges are a mean of 0.6 eV (28%) off, counting three that we couldn't calculate as wholly wrong, and their changes between electrodes 0.47 eV (94%), with 71% of signs right. In GaN the Fermi level always came out too near the valence band, by up to 1.2 eV. In our own tests, HSE06 in the whole stack differed from its edges alone by a mean of 0.15 eV, and by up to 0.7 (25%). An electrode twice as thick moved two stacks' barriers by up to 0.07 eV (3%), and Quantum ESPRESSO matched VASP's PBEsol barriers to a mean of 0.01 eV (under 1%). Faces of nearly the same energy can have very different barriers, and the search can miss a lower one. Between HfO₂, Hf₀.₅Zr₀.₅O₂ and ZrO₂ on one electrode, beyond the usual shift between those films, 30% of the barriers differed by over 0.25 eV (14% of their mean), and the worst by 2.5 eV, which can reverse the change on switching. So such a difference may come from the face that was found, and not from the film or electrode."], "members": [{"member": "AlN", "note": "Its cell has 8 Å², with an electrode strained by up to 3%. ", "HSE06's edges on r²SCAN+rVV10's line-up": 2.89, "HSE06 in the whole stack": 3.04}, {"member": "Al₀.₆₇Sc₀.₃₃N", "note": "Its cell has 28 Å², with an electrode strained by up to 3%. The film is reconstructed at the face that the polarisation points towards, which can move a barrier by several tenths of an eV. It has doubts on spin and carriers that may spill into the film in r²SCAN+rVV10. ", "HSE06's edges on r²SCAN+rVV10's line-up": 1.2, "HSE06 in the whole stack": 1.18}], "agreement": {"margin": 0.05, "HSE06 in the whole stack against HSE06's edges on r²SCAN+rVV10's line-up": {"on_each_member's_sign": {"agree": 2, "disagree": 0}, "on_each_pair's_order": {"agree": 1, "disagree": 0}, "mean_difference": 0.065, "mean_absolute_difference_as_percent_of_the_mean_size": 4.2, "mean_absolute_difference_in_changes_between_members_as_percent_of_their_mean_size": 10.1}}}, {"quantity": "the electron barrier at the top electrode, with the polarisation pointing towards it, with HSE06's band edges, in eV", "methods_and_checks": ["Each is a shorted, periodic stack at 0 K, relaxed in r²SCAN+rVV10 in VASP from one domain, with interfaces that the learned potential PET-MAD proposed. The other methods are single points on that structure. The electrodes are strained onto the film, by amounts and in cells that can differ between members. An alloy is one ordered arrangement. A stack with an electrode of pure Fe, Co or Ni has collinear spin, and any other has no spin, even if it's magnetic. A barrier is the distance from the Fermi level to the film's band edge, extrapolated to its outermost cations along the straight line of the electrostatic potential at its middle's atoms, whose slope is the field. In a polar (001) fluorite that line is fitted with a tail from each face, which falls to 31% a plane, so its field is the one that the middle would have without the faces' distortions. The values with HSE06's edges are r²SCAN+rVV10's, moved by HSE06's shift of the edge in the film's bulk, so for one bulk their changes are r²SCAN+rVV10's own. These ideal interfaces miss our marks against measured ones, which are rough, oxidised and full of defects. Our 52 barriers with HSE06's edges are a mean of 0.6 eV (28%) off, counting three that we couldn't calculate as wholly wrong, and their changes between electrodes 0.47 eV (94%), with 71% of signs right. In GaN the Fermi level always came out too near the valence band, by up to 1.2 eV. In our own tests, HSE06 in the whole stack differed from its edges alone by a mean of 0.15 eV, and by up to 0.7 (25%). An electrode twice as thick moved two stacks' barriers by up to 0.07 eV (3%), and Quantum ESPRESSO matched VASP's PBEsol barriers to a mean of 0.01 eV (under 1%). Faces of nearly the same energy can have very different barriers, and the search can miss a lower one. Between HfO₂, Hf₀.₅Zr₀.₅O₂ and ZrO₂ on one electrode, beyond the usual shift between those films, 30% of the barriers differed by over 0.25 eV (14% of their mean), and the worst by 2.5 eV, which can reverse the change on switching. So such a difference may come from the face that was found, and not from the film or electrode."], "members": [{"member": "AlN", "note": "Its cell has 8 Å², with an electrode strained by up to 3%. ", "HSE06's edges on r²SCAN+rVV10's line-up": 2.89}, {"member": "Al₀.₆₇Sc₀.₃₃N", "note": "Its cell has 28 Å², with an electrode strained by up to 3%. The film is reconstructed at the face that the polarisation points towards, which can move a barrier by several tenths of an eV. It has doubts on spin and carriers that may spill into the film in r²SCAN+rVV10. ", "HSE06's edges on r²SCAN+rVV10's line-up": 1.2}, {"member": "Al₀.₇₅Sc₀.₂₅N", "note": "Its cell has 36 Å², with an electrode strained by up to 1%. ", "HSE06's edges on r²SCAN+rVV10's line-up": 2.17}, {"member": "Al₀.₇₅Y₀.₂₅N", "note": "Its cell has 37 Å², with an electrode strained by up to 5%. It has doubts on a band edge that may pin a lower method. ", "HSE06's edges on r²SCAN+rVV10's line-up": 1.06}, {"member": "GaN", "note": "Its cell has 9 Å², with an electrode strained by up to 0%. The film is reconstructed at the face that the polarisation points towards, which can move a barrier by several tenths of an eV. It has doubts on a band edge that may pin a lower method. ", "HSE06's edges on r²SCAN+rVV10's line-up": 2.12}, {"member": "Ga₀.₆₇Sc₀.₃₃N", "note": "Its cell has 28 Å², with an electrode strained by up to 4%. The film is reconstructed at both faces, which can move a barrier by several tenths of an eV. It has doubts on a rough line-up. ", "HSE06's edges on r²SCAN+rVV10's line-up": 1.61}, {"member": "ZnO", "note": "Its cell has 9 Å², with an electrode strained by up to 1%. The film is reconstructed at the face that the polarisation points towards, which can move a barrier by several tenths of an eV. It has doubts on the k-mesh and carriers that may spill into the film in r²SCAN+rVV10. ", "HSE06's edges on r²SCAN+rVV10's line-up": 0.51}, {"member": "Zn₀.₆₇Mg₀.₃₃O", "note": "Its cell has 27 Å², with an electrode strained by up to 2%. The film is reconstructed at the face that the polarisation points towards, which can move a barrier by several tenths of an eV. It has doubts on the k-mesh and carriers that may spill into the film in r²SCAN+rVV10. ", "HSE06's edges on r²SCAN+rVV10's line-up": 0.14}]}, {"quantity": "the electron barrier at the top electrode, with the polarisation pointing towards it, in eV", "methods_and_checks": ["Each is a shorted, periodic stack at 0 K, relaxed in r²SCAN+rVV10 in VASP from one domain, with interfaces that the learned potential PET-MAD proposed. The other methods are single points on that structure. The electrodes are strained onto the film, by amounts and in cells that can differ between members. An alloy is one ordered arrangement. A stack with an electrode of pure Fe, Co or Ni has collinear spin, and any other has no spin, even if it's magnetic. A barrier is the distance from the Fermi level to the film's band edge, extrapolated to its outermost cations along the straight line of the electrostatic potential at its middle's atoms, whose slope is the field. In a polar (001) fluorite that line is fitted with a tail from each face, which falls to 31% a plane, so its field is the one that the middle would have without the faces' distortions. These ideal interfaces miss our marks against measured ones, which are rough, oxidised and full of defects. Our 52 barriers with HSE06's edges are a mean of 0.6 eV (28%) off, counting three that we couldn't calculate as wholly wrong, and their changes between electrodes 0.47 eV (94%), with 71% of signs right. In GaN the Fermi level always came out too near the valence band, by up to 1.2 eV. In our own tests, HSE06 in the whole stack differed from its edges alone by a mean of 0.15 eV, and by up to 0.7 (25%). An electrode twice as thick moved two stacks' barriers by up to 0.07 eV (3%), and Quantum ESPRESSO matched VASP's PBEsol barriers to a mean of 0.01 eV (under 1%). Faces of nearly the same energy can have very different barriers, and the search can miss a lower one. Between HfO₂, Hf₀.₅Zr₀.₅O₂ and ZrO₂ on one electrode, beyond the usual shift between those films, 30% of the barriers differed by over 0.25 eV (14% of their mean), and the worst by 2.5 eV, which can reverse the change on switching. So such a difference may come from the face that was found, and not from the film or electrode."], "members": [{"member": "AlN", "note": "Its cell has 8 Å², with an electrode strained by up to 3%. ", "r²SCAN+rVV10": 2.8, "PBEsol": 2.33, "LDA": 2.4, "RPBE": 2.43, "TASK": 3.57}, {"member": "Al₀.₆₇Sc₀.₃₃N", "note": "Its cell has 28 Å², with an electrode strained by up to 3%. The film is reconstructed at the face that the polarisation points towards, which can move a barrier by several tenths of an eV. It has doubts on spin and carriers that may spill into the film in r²SCAN+rVV10. ", "r²SCAN+rVV10": 0.86, "PBEsol": 0.65, "LDA": 0.62, "RPBE": 0.76, "TASK": 1.12}, {"member": "Al₀.₇₅Sc₀.₂₅N", "note": "Its cell has 36 Å², with an electrode strained by up to 1%. ", "r²SCAN+rVV10": 1.84, "PBEsol": 1.51, "LDA": 1.44, "RPBE": 1.64, "TASK": 2.19}, {"member": "Al₀.₇₅Y₀.₂₅N", "note": "Its cell has 37 Å², with an electrode strained by up to 5%. It has doubts on a band edge that may pin a lower method. ", "r²SCAN+rVV10": 0.96, "LDA": 0.76, "RPBE": 0.78, "TASK": 1.57}, {"member": "GaN", "note": "Its cell has 9 Å², with an electrode strained by up to 0%. The film is reconstructed at the face that the polarisation points towards, which can move a barrier by several tenths of an eV. It has doubts on a band edge that may pin a lower method. ", "r²SCAN+rVV10": 1.74, "PBEsol": 1.41, "LDA": 1.46, "RPBE": 1.49}, {"member": "Ga₀.₆₇Sc₀.₃₃N", "note": "Its cell has 28 Å², with an electrode strained by up to 4%. The film is reconstructed at both faces, which can move a barrier by several tenths of an eV. It has doubts on a rough line-up. ", "r²SCAN+rVV10": 1.28, "PBEsol": 1.04, "LDA": 1.09, "RPBE": 1.14}, {"member": "ZnO", "note": "Its cell has 9 Å², with an electrode strained by up to 1%. The film is reconstructed at the face that the polarisation points towards, which can move a barrier by several tenths of an eV. It has doubts on the k-mesh and carriers that may spill into the film in r²SCAN+rVV10. ", "r²SCAN+rVV10": 0.06, "PBEsol": -0.25, "LDA": -0.22, "RPBE": -0.09}, {"member": "Zn₀.₆₇Mg₀.₃₃O", "note": "Its cell has 27 Å², with an electrode strained by up to 2%. The film is reconstructed at the face that the polarisation points towards, which can move a barrier by several tenths of an eV. It has doubts on the k-mesh and carriers that may spill into the film in r²SCAN+rVV10. ", "r²SCAN+rVV10": -0.26, "PBEsol": -0.49, "LDA": -0.47, "RPBE": -0.36}]}, {"quantity": "the electron barrier at the top electrode, with the polarisation pointing away from it, with HSE06's band edges, in eV", "methods_and_checks": ["Each is a shorted, periodic stack at 0 K, relaxed in r²SCAN+rVV10 in VASP from one domain, with interfaces that the learned potential PET-MAD proposed. The other methods are single points on that structure. The electrodes are strained onto the film, by amounts and in cells that can differ between members. An alloy is one ordered arrangement. A stack with an electrode of pure Fe, Co or Ni has collinear spin, and any other has no spin, even if it's magnetic. A barrier is the distance from the Fermi level to the film's band edge, extrapolated to its outermost cations along the straight line of the electrostatic potential at its middle's atoms, whose slope is the field. In a polar (001) fluorite that line is fitted with a tail from each face, which falls to 31% a plane, so its field is the one that the middle would have without the faces' distortions. The values with HSE06's edges are r²SCAN+rVV10's, moved by HSE06's shift of the edge in the film's bulk, so for one bulk their changes are r²SCAN+rVV10's own. These ideal interfaces miss our marks against measured ones, which are rough, oxidised and full of defects. Our 52 barriers with HSE06's edges are a mean of 0.6 eV (28%) off, counting three that we couldn't calculate as wholly wrong, and their changes between electrodes 0.47 eV (94%), with 71% of signs right. In GaN the Fermi level always came out too near the valence band, by up to 1.2 eV. In our own tests, HSE06 in the whole stack differed from its edges alone by a mean of 0.15 eV, and by up to 0.7 (25%). An electrode twice as thick moved two stacks' barriers by up to 0.07 eV (3%), and Quantum ESPRESSO matched VASP's PBEsol barriers to a mean of 0.01 eV (under 1%). Faces of nearly the same energy can have very different barriers, and the search can miss a lower one. Between HfO₂, Hf₀.₅Zr₀.₅O₂ and ZrO₂ on one electrode, beyond the usual shift between those films, 30% of the barriers differed by over 0.25 eV (14% of their mean), and the worst by 2.5 eV, which can reverse the change on switching. So such a difference may come from the face that was found, and not from the film or electrode."], "members": [{"member": "AlN", "note": "Its cell has 8 Å², with an electrode strained by up to 3%. ", "HSE06's edges on r²SCAN+rVV10's line-up": 2.48}, {"member": "Al₀.₆₇Sc₀.₃₃N", "note": "Its cell has 28 Å², with an electrode strained by up to 3%. The film is reconstructed at the face that the polarisation points towards, which can move a barrier by several tenths of an eV. It has doubts on spin and carriers that may spill into the film in r²SCAN+rVV10. ", "HSE06's edges on r²SCAN+rVV10's line-up": 0.45}, {"member": "Al₀.₇₅Sc₀.₂₅N", "note": "Its cell has 36 Å², with an electrode strained by up to 1%. ", "HSE06's edges on r²SCAN+rVV10's line-up": 1.37}, {"member": "Al₀.₇₅Y₀.₂₅N", "note": "Its cell has 37 Å², with an electrode strained by up to 5%. It has doubts on a band edge that may pin a lower method. ", "HSE06's edges on r²SCAN+rVV10's line-up": 0.51}, {"member": "GaN", "note": "Its cell has 9 Å², with an electrode strained by up to 0%. The film is reconstructed at the face that the polarisation points towards, which can move a barrier by several tenths of an eV. It has doubts on a band edge that may pin a lower method. ", "HSE06's edges on r²SCAN+rVV10's line-up": 0.85}, {"member": "Ga₀.₆₇Sc₀.₃₃N", "note": "Its cell has 28 Å², with an electrode strained by up to 4%. The film is reconstructed at both faces, which can move a barrier by several tenths of an eV. It has doubts on a rough line-up. ", "HSE06's edges on r²SCAN+rVV10's line-up": 1.16}, {"member": "ZnO", "note": "Its cell has 9 Å², with an electrode strained by up to 1%. The film is reconstructed at the face that the polarisation points towards, which can move a barrier by several tenths of an eV. It has doubts on the k-mesh and carriers that may spill into the film in r²SCAN+rVV10. ", "HSE06's edges on r²SCAN+rVV10's line-up": 0.29}, {"member": "Zn₀.₆₇Mg₀.₃₃O", "note": "Its cell has 27 Å², with an electrode strained by up to 2%. The film is reconstructed at the face that the polarisation points towards, which can move a barrier by several tenths of an eV. It has doubts on the k-mesh and carriers that may spill into the film in r²SCAN+rVV10. ", "HSE06's edges on r²SCAN+rVV10's line-up": -0.08}]}, {"quantity": "the electron barrier at the top electrode, with the polarisation pointing away from it, in eV", "methods_and_checks": ["Each is a shorted, periodic stack at 0 K, relaxed in r²SCAN+rVV10 in VASP from one domain, with interfaces that the learned potential PET-MAD proposed. The other methods are single points on that structure. The electrodes are strained onto the film, by amounts and in cells that can differ between members. An alloy is one ordered arrangement. A stack with an electrode of pure Fe, Co or Ni has collinear spin, and any other has no spin, even if it's magnetic. A barrier is the distance from the Fermi level to the film's band edge, extrapolated to its outermost cations along the straight line of the electrostatic potential at its middle's atoms, whose slope is the field. In a polar (001) fluorite that line is fitted with a tail from each face, which falls to 31% a plane, so its field is the one that the middle would have without the faces' distortions. These ideal interfaces miss our marks against measured ones, which are rough, oxidised and full of defects. Our 52 barriers with HSE06's edges are a mean of 0.6 eV (28%) off, counting three that we couldn't calculate as wholly wrong, and their changes between electrodes 0.47 eV (94%), with 71% of signs right. In GaN the Fermi level always came out too near the valence band, by up to 1.2 eV. In our own tests, HSE06 in the whole stack differed from its edges alone by a mean of 0.15 eV, and by up to 0.7 (25%). An electrode twice as thick moved two stacks' barriers by up to 0.07 eV (3%), and Quantum ESPRESSO matched VASP's PBEsol barriers to a mean of 0.01 eV (under 1%). Faces of nearly the same energy can have very different barriers, and the search can miss a lower one. Between HfO₂, Hf₀.₅Zr₀.₅O₂ and ZrO₂ on one electrode, beyond the usual shift between those films, 30% of the barriers differed by over 0.25 eV (14% of their mean), and the worst by 2.5 eV, which can reverse the change on switching. So such a difference may come from the face that was found, and not from the film or electrode."]}, {"quantity": "the upward polarisation in the film's middle, as a share of the bulk's at the same strain, after relaxing from the upward state", "methods_and_checks": ["Each is a shorted, periodic stack at 0 K, relaxed in r²SCAN+rVV10 in VASP from one domain, with interfaces that the learned potential PET-MAD proposed. The other methods are single points on that structure. The electrodes are strained onto the film, by amounts and in cells that can differ between members. An alloy is one ordered arrangement. A stack with an electrode of pure Fe, Co or Ni has collinear spin, and any other has no spin, even if it's magnetic. The barriers' changes on switching also miss our mark. Eight are a mean of 0.7 eV (130%) from measured ones, which is worse than guessing no change. SrRuO₃'s screening length on BaTiO₃ is 2.1 and 3.4 times two measured ones. An electrode twice as thick moved two stacks' changes by 0.05 eV (14 and 10%). Faces of nearly the same energy can have very different barriers, and the search can miss a lower one. Between HfO₂, Hf₀.₅Zr₀.₅O₂ and ZrO₂ on one electrode, beyond the usual shift between those films, 30% of the barriers differed by over 0.25 eV (14% of their mean), and the worst by 2.5 eV, which can reverse the change on switching. So such a difference may come from the face that was found, and not from the film or electrode."], "members": [{"member": "AlN", "note": "Its cell has 8 Å², with an electrode strained by up to 3%. ", "r²SCAN+rVV10": 1.01}, {"member": "Al₀.₆₇Sc₀.₃₃N", "note": "Its cell has 28 Å², with an electrode strained by up to 3%. The film is reconstructed at the face that the polarisation points towards, which can move a barrier by several tenths of an eV. It has doubts on spin and carriers that may spill into the film in r²SCAN+rVV10. ", "r²SCAN+rVV10": 1.02}, {"member": "Al₀.₇₅Sc₀.₂₅N", "note": "Its cell has 36 Å², with an electrode strained by up to 1%. ", "r²SCAN+rVV10": 1.02}, {"member": "Al₀.₇₅Y₀.₂₅N", "note": "Its cell has 37 Å², with an electrode strained by up to 5%. It has doubts on a band edge that may pin a lower method. ", "r²SCAN+rVV10": 1.02}, {"member": "GaN", "note": "Its cell has 9 Å², with an electrode strained by up to 0%. The film is reconstructed at the face that the polarisation points towards, which can move a barrier by several tenths of an eV. It has doubts on a band edge that may pin a lower method. ", "r²SCAN+rVV10": 1.02}, {"member": "Ga₀.₆₇Sc₀.₃₃N", "note": "Its cell has 28 Å², with an electrode strained by up to 4%. The film is reconstructed at both faces, which can move a barrier by several tenths of an eV. It has doubts on a rough line-up. ", "r²SCAN+rVV10": 1.02}, {"member": "ZnO", "note": "Its cell has 9 Å², with an electrode strained by up to 1%. The film is reconstructed at the face that the polarisation points towards, which can move a barrier by several tenths of an eV. It has doubts on the k-mesh and carriers that may spill into the film in r²SCAN+rVV10. ", "r²SCAN+rVV10": 1.01}, {"member": "Zn₀.₆₇Mg₀.₃₃O", "note": "Its cell has 27 Å², with an electrode strained by up to 2%. The film is reconstructed at the face that the polarisation points towards, which can move a barrier by several tenths of an eV. It has doubts on the k-mesh and carriers that may spill into the film in r²SCAN+rVV10. ", "r²SCAN+rVV10": 1.0}]}, {"quantity": "the top electrode's electron barrier with the polarisation pointing away from it, less that with it pointing towards it, in eV", "methods_and_checks": ["Each is a shorted, periodic stack at 0 K, relaxed in r²SCAN+rVV10 in VASP from one domain, with interfaces that the learned potential PET-MAD proposed. The other methods are single points on that structure. The electrodes are strained onto the film, by amounts and in cells that can differ between members. An alloy is one ordered arrangement. A stack with an electrode of pure Fe, Co or Ni has collinear spin, and any other has no spin, even if it's magnetic. A barrier is the distance from the Fermi level to the film's band edge, extrapolated to its outermost cations along the straight line of the electrostatic potential at its middle's atoms, whose slope is the field. In a polar (001) fluorite that line is fitted with a tail from each face, which falls to 31% a plane, so its field is the one that the middle would have without the faces' distortions. A cubic electrode on a perovskite starts from one registry in both polarities, and otherwise each polarity has its own lowest interfaces. A change in their bonding can outweigh the imperfect screening, and reverse the sign. The barriers' changes on switching also miss our mark. Eight are a mean of 0.7 eV (130%) from measured ones, which is worse than guessing no change. SrRuO₃'s screening length on BaTiO₃ is 2.1 and 3.4 times two measured ones. An electrode twice as thick moved two stacks' changes by 0.05 eV (14 and 10%). Faces of nearly the same energy can have very different barriers, and the search can miss a lower one. Between HfO₂, Hf₀.₅Zr₀.₅O₂ and ZrO₂ on one electrode, beyond the usual shift between those films, 30% of the barriers differed by over 0.25 eV (14% of their mean), and the worst by 2.5 eV, which can reverse the change on switching. So such a difference may come from the face that was found, and not from the film or electrode."]}, {"quantity": "the top electrode's effective screening length, in Å", "methods_and_checks": ["Each is a shorted, periodic stack at 0 K, relaxed in r²SCAN+rVV10 in VASP from one domain, with interfaces that the learned potential PET-MAD proposed. The other methods are single points on that structure. The electrodes are strained onto the film, by amounts and in cells that can differ between members. An alloy is one ordered arrangement. A stack with an electrode of pure Fe, Co or Ni has collinear spin, and any other has no spin, even if it's magnetic. A barrier is the distance from the Fermi level to the film's band edge, extrapolated to its outermost cations along the straight line of the electrostatic potential at its middle's atoms, whose slope is the field. In a polar (001) fluorite that line is fitted with a tail from each face, which falls to 31% a plane, so its field is the one that the middle would have without the faces' distortions. The effective screening length is ε₀ times the barrier's change on switching, over the displacement field's. A cubic electrode on a perovskite starts from one registry in both polarities, and otherwise each polarity has its own lowest interfaces. A change in their bonding can outweigh the imperfect screening, and reverse the sign. The barriers' changes on switching also miss our mark. Eight are a mean of 0.7 eV (130%) from measured ones, which is worse than guessing no change. SrRuO₃'s screening length on BaTiO₃ is 2.1 and 3.4 times two measured ones. An electrode twice as thick moved two stacks' changes by 0.05 eV (14 and 10%). Faces of nearly the same energy can have very different barriers, and the search can miss a lower one. Between HfO₂, Hf₀.₅Zr₀.₅O₂ and ZrO₂ on one electrode, beyond the usual shift between those films, 30% of the barriers differed by over 0.25 eV (14% of their mean), and the worst by 2.5 eV, which can reverse the change on switching. So such a difference may come from the face that was found, and not from the film or electrode."]}, {"quantity": "the field along the polarisation, in MV/cm", "methods_and_checks": ["Each is a shorted, periodic stack at 0 K, relaxed in r²SCAN+rVV10 in VASP from one domain, with interfaces that the learned potential PET-MAD proposed. The other methods are single points on that structure. The electrodes are strained onto the film, by amounts and in cells that can differ between members. An alloy is one ordered arrangement. A stack with an electrode of pure Fe, Co or Ni has collinear spin, and any other has no spin, even if it's magnetic. A barrier is the distance from the Fermi level to the film's band edge, extrapolated to its outermost cations along the straight line of the electrostatic potential at its middle's atoms, whose slope is the field. In a polar (001) fluorite that line is fitted with a tail from each face, which falls to 31% a plane, so its field is the one that the middle would have without the faces' distortions. A cubic electrode on a perovskite starts from one registry in both polarities, and otherwise each polarity has its own lowest interfaces. A change in their bonding can outweigh the imperfect screening, and reverse the sign. The barriers' changes on switching also miss our mark. Eight are a mean of 0.7 eV (130%) from measured ones, which is worse than guessing no change. SrRuO₃'s screening length on BaTiO₃ is 2.1 and 3.4 times two measured ones. An electrode twice as thick moved two stacks' changes by 0.05 eV (14 and 10%). Faces of nearly the same energy can have very different barriers, and the search can miss a lower one. Between HfO₂, Hf₀.₅Zr₀.₅O₂ and ZrO₂ on one electrode, beyond the usual shift between those films, 30% of the barriers differed by over 0.25 eV (14% of their mean), and the worst by 2.5 eV, which can reverse the change on switching. So such a difference may come from the face that was found, and not from the film or electrode."]}]}